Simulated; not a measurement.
{"property": "binding energies and charge levels of a defect pair", "host": "bulk 2H-WS₂", "formula": "WS2", "space_group": "P6_3/mmc", "defect": "Cl on a site of S next to a vacancy of S", "symbol": "Cl_S–v_S", "method": "The defects' values and the gaps are calculated by DFT, and not measured. The main ones are the hybrid HSE06's, with r²SCAN's beside them where those were obtained. The program is the DFT code, a plane-wave PAW code, at 420 eV, with one mean-value k-point in each supercell. In every functional the cell is held at the measured lattice, and the host's sites and the distances between them are r²SCAN's. At each charge r²SCAN relaxed many starts in the small cell (sites, bonds made or broken, spins and random moves), and the best of those in the main cell. HSE06 then relaxed the best few at the charges that might be stable, with further starts where a carrier might settle on one atom. Charged cells have Kumagai and Oba's correction (Phys. Rev. B 89, 195205), by our own code, with the static permittivity. Band edges are the perfect crystal's in the same functional, a hybrid's from a coarse mesh plus r²SCAN's change to a fine one, and they aren't shifted to the measured gap. As a check of the size, r²SCAN's lowest structures were relaxed again in the large cell. There is no spin–orbit coupling, dispersion term or vibrational energy. Each run's spin is collinear and fixed. Open shells with no net spin were tried only on dangling bonds in a covalent crystal, or where some moments had turned over by themselves. Holes on separate anions were mostly tried only with parallel spins, so their net spin is undecided.", "known_error": "Against 60 measured levels of pairs, most of them in Si and none a deep one in an oxide, this method's HSE06 missed by 0.09 eV on average and by at most 0.42, so close levels or spins may be in the wrong order, and 14 of the 60 came out metastable or at or beyond a band's edge. Against 18 measured binding energies HSE06 missed by 0.21 eV on average and by at most 0.74, nearly always binding too strongly. Other functionals' values weren't checked against measurements. Levels in wide-gap oxides and nitrides are probably less sure, since they move with the share of exact exchange. The large cell moved about 95% of r²SCAN's levels and bindings by 0.09 eV or less, though it tends to move a layered host's further. Searching 61 defects again, with three times the random moves, found a lower state in HSE06 for 5 of them, by 0.2 to 0.5 eV, and at 7 of 183 stable charges.", "definitions": "The two parts are nearest neighbours of their kinds of site, and an interstitial lies beside its partner or on an atom beside it. A binding energy is the separate parts' energy less the pair's, so it's positive where they attract. At a fixed charge the parts share it in the cheapest way that their counted states allow, which may leave a hole (h⁺) or an electron (e⁻) to the crystal. At a given Fermi level each has its own stable charge, and electrons come and go at that level. A neutral defect is the lowest of its neutral state and its charged ones with their carriers given to the crystal, at the band's edge or self-trapped. Each charge has the lowest sites, shape and spin that were found for it, so a level may join states on unlike sites. Levels are thermodynamic. Stable charges, structures and unlabelled values are HSE06's. A level at or just beyond an edge is of a localised state, and may lie inside the real gap, above all where HSE06's is too narrow. Another functional's values are for the same charges, from its own valence band, and may lie outside its own gap. They're left out where no such state was obtained in it, or its lowest isn't counted. A state isn't counted if a carrier has over 30% of its weight spread on the far half of the atoms, so shallow, hydrogen-like levels are missing, and such a donor or acceptor shows as charged across the gap. Nor is one in which the host breaks down at an extreme charge, by joining its anions with more holes than the parts bring or by further atoms leaving their sites, though most that have a milder charge's shape do count, as do most pairs with v_O at +2. Such states weren't searched in full. A state's energy is its cell's less the perfect cell's, with its electrons exchanged at the valence band's top and no reservoir for its atoms. Its nearest atoms are in Å from its middle. An atom's moment is the spin in its share of the cell, which can be a neighbour's dangling bond's. A small v is a vacancy.", "notes_with_values_in_HSE06_unless_they_name_another_method": [], "band_gap_eV": {"HSE06": 1.51, "r2SCAN": 1.09}, "binding_energies": {"at_fixed_charge": [{"reaction": "Cl_S(+1) + v_S(0) → Cl_S–v_S(+1)", "binding_eV": {"HSE06": 0.05, "r2SCAN": 0.06, "r2SCAN_in_the_large_cell": 0.06}}, {"reaction": "Cl_S(+1) + v_S(-1) → Cl_S–v_S(0)", "binding_eV": {"HSE06": 0.65, "r2SCAN": 0.62, "r2SCAN_in_the_large_cell": 0.58}}, {"reaction": "Cl_S(0) + v_S(-1) → Cl_S–v_S(-1)", "binding_eV": {"HSE06": 0.56, "r2SCAN": 0.54, "r2SCAN_in_the_large_cell": 0.55}}], "by_fermi_level_in_HSE06": [{"fermi_level": "the valence band's top", "reaction": "Cl_S(+1) + v_S(0) → Cl_S–v_S(+1)", "binding_eV": {"HSE06": 0.05}}, {"fermi_level": "mid-gap", "reaction": "Cl_S(+1) + v_S(0) + e⁻ → Cl_S–v_S(0)", "binding_eV": {"HSE06": 0.32}}, {"fermi_level": "the conduction band's bottom", "reaction": "Cl_S(0) + v_S(-1) → Cl_S–v_S(-1)", "binding_eV": {"HSE06": 0.56}}], "between_neutral_defects_in_HSE06": {"binding_eV": {"HSE06": 0.68}, "with_their_carriers_in_the_crystal": []}, "further_apart_in_r2SCAN": {"charge": 1, "about": "Some pairings beyond nearest neighbours, on the nearest pair's kinds of site, each relaxed once at its spin, with no search. A negative energy means that it's bound more strongly.", "pairings": [{"sites_apart_Å": 4.44, "energy_above_the_nearest_pair_eV": {"r2SCAN": 0.11}}, {"sites_apart_Å": 4.44, "energy_above_the_nearest_pair_eV": {"r2SCAN": 0.12}}, {"sites_apart_Å": 4.74, "energy_above_the_nearest_pair_eV": {"r2SCAN": 0.05}}]}}, "stable_charges_in_HSE06": [1, 0, -1], "charge_transition_levels": [{"transition": "(+1/0)", "above_valence_band_eV": {"HSE06": 0.49, "r2SCAN": 0.33, "r2SCAN_in_the_large_cell": 0.35}, "below_conduction_band_in_HSE06_eV": 1.02}, {"transition": "(0/-1)", "above_valence_band_eV": {"HSE06": 1.21, "r2SCAN": 0.97, "r2SCAN_in_the_large_cell": 0.94}, "below_conduction_band_in_HSE06_eV": 0.3}], "parts_alone": {"Cl_S": {"stable_charges_in_HSE06": [1, 0], "charge_transition_levels": [{"transition": "(+1/0)", "above_valence_band_eV": {"HSE06": 1.12, "r2SCAN": 0.89, "r2SCAN_in_the_large_cell": 0.92}, "below_conduction_band_in_HSE06_eV": 0.39}], "levels_at_or_just_beyond_an_edge_in_HSE06": [{"transition": "(0/-1)", "above_valence_band_eV": {"HSE06": 1.56}, "below_conduction_band_in_HSE06_eV": -0.05}]}, "v_S": {"stable_charges_in_HSE06": [0, -1], "charge_transition_levels": [{"transition": "(0/-1)", "above_valence_band_eV": {"HSE06": 1.09, "r2SCAN": 0.89, "r2SCAN_in_the_large_cell": 0.86}, "below_conduction_band_in_HSE06_eV": 0.42}]}}, "states": [{"method": "HSE06", "charge": 1, "stable_for_fermi_levels_eV": [0.0, 0.49], "net_spin_μB": 0, "structure": "One Cl lies on a 3-fold site of S, with 3 W at 2.41 Å. A 3-fold site of S is empty, 3.27 Å from the Cl.", "energy_eV": {"HSE06": 728.681}, "of_which_Kumagai_Oba_correction_eV": 0.064, "nearest_atoms": ["Cl 0.00 0.00 1.64", "W -1.51 -0.88 -0.02", "W 0.00 1.75 -0.02", "W 1.52 -0.88 -0.02", "S -3.06 -0.01 -1.61", "S -1.54 -2.65 -1.60", "S 1.52 2.65 -1.61", "S -1.52 2.66 -1.61", "S 3.06 -0.01 -1.61", "S 1.54 -2.65 -1.61", "S 1.56 2.73 1.49", "S 3.15 -0.02 1.49", "S -3.14 -0.02 1.50", "S -1.59 -2.71 1.50", "S -1.55 2.74 1.49", "S 1.60 -2.71 1.49"], "next_state_found": {"method": "HSE06", "higher_by_eV": {"HSE06": 0.03}, "net_spin_μB": 0, "structure": "One Cl lies on a 3-fold site of S, with 3 W at 2.45 Å and 3 S at 3.13 to 3.16 Å. A 3-fold site of S is empty, 3.49 Å from the Cl."}}, {"method": "HSE06", "charge": 0, "stable_for_fermi_levels_eV": [0.49, 1.21], "net_spin_μB": 1, "structure": "One Cl lies on a 3-fold site of S, with 3 W at 2.41 to 2.42 Å. A 3-fold site of S is empty, 3.27 Å from the Cl. Its largest moments, in μB, are 0.44 on W and 0.43 on W.", "energy_eV": {"HSE06": 729.168}, "of_which_Kumagai_Oba_correction_eV": 0, "nearest_atoms": ["Cl -0.01 0.01 -1.64", "W 1.49 -0.86 0.04", "W -1.50 -0.95 0.00", "W 0.07 1.78 0.00", "S -3.04 -0.04 1.59", "S 3.06 0.00 1.62", "S -1.49 2.66 1.60", "S 1.53 -2.65 1.61", "S -1.53 -2.68 1.61", "S 1.55 2.67 1.62", "S -3.14 -0.02 -1.49", "S -1.55 2.74 -1.49", "S 3.14 -0.02 -1.48", "S 1.59 -2.71 -1.48", "S 1.59 2.75 -1.51", "S -1.58 -2.76 -1.52"], "next_state_found": {"method": "HSE06", "higher_by_eV": {"HSE06": 0.08}, "net_spin_μB": 1, "structure": "One Cl lies on a 3-fold site of S, with 3 W at 2.46 to 2.48 Å and 3 S at 3.08 to 3.11 Å. A 3-fold site of S is empty, 3.04 Å from the Cl. Its largest moments, in μB, are 0.46 on W and 0.39 on W."}}, {"method": "HSE06", "charge": -1, "stable_for_fermi_levels_eV": [1.21, 1.51], "net_spin_μB": 0, "structure": "One Cl lies on a 3-fold site of S, with 3 W at 2.41 to 2.42 Å and 2 S at 3.10 Å. A 3-fold site of S is empty, 3.29 Å from the Cl.", "energy_eV": {"HSE06": 730.38}, "of_which_Kumagai_Oba_correction_eV": 0.257, "nearest_atoms": ["Cl 0.00 0.02 1.64", "W 1.40 -0.98 -0.06", "W -1.40 -1.00 -0.04", "W 0.02 1.81 0.03", "S -3.00 -0.04 -1.59", "S 3.00 -0.03 -1.60", "S -1.50 2.66 -1.60", "S 1.51 2.67 -1.61", "S 1.51 -2.72 -1.65", "S -1.51 -2.72 -1.65", "S -3.09 -0.05 1.46", "S 3.09 -0.04 1.45", "S -1.58 2.76 1.51", "S 1.60 2.77 1.51", "S 1.58 -2.75 1.49", "S -1.58 -2.77 1.50"], "next_state_found": {"method": "HSE06", "higher_by_eV": {"HSE06": 0.06}, "net_spin_μB": 0, "structure": "One Cl lies on a 3-fold site of S, with 3 W at 2.49 to 2.54 Å and 4 S at 3.09 to 3.19 Å. A 3-fold site of S is empty, 3.01 Å from the Cl."}}, {"method": "HSE06", "charge": -2, "stable_for_fermi_levels_eV": null, "net_spin_μB": 1, "structure": "One Cl lies 0.32 Å from a 3-fold site of S, with 3 W at 2.49 to 2.84 Å and 2 S at 2.96 to 3.04 Å. A 3-fold site of S is empty, 3.13 Å from the Cl. Its largest moments, in μB, are 0.51 on W, 0.36 on W, 0.24 on W and -0.20 on W.", "energy_eV": {"HSE06": 732.382}, "of_which_Kumagai_Oba_correction_eV": 0.814}, {"method": "HSE06", "charge": -3, "stable_for_fermi_levels_eV": null, "net_spin_μB": 0, "structure": "One Cl lies 0.61 Å from a 3-fold site of S, with 3 W at 2.48 to 3.13 Å and 4 S at 2.88 to 3.15 Å. A 3-fold site of S is empty, 3.03 Å from the Cl.", "energy_eV": {"HSE06": 734.38}, "of_which_Kumagai_Oba_correction_eV": 1.371}], "search": {"charges_tried": [-3, -2, -1, 0, 1, 2, 3], "r2SCAN_relaxations_in_the_small_cell": 313, "r2SCAN_relaxations_in_the_main_cell": 29, "HSE06_relaxations": 16}, "host_crystal": {"lattice": "measured (Schutte et al., Journal of Solid State Chemistry, 1987, doi:10.1016/0022-4596(87)90057-0), with the atoms relaxed in r²SCAN", "primitive_cell_Å": ["3.1530 0.0000 0.0000", "-1.5765 2.7306 0.0000", "0.0000 0.0000 12.3230"], "atoms_Å": ["W 0.0000 1.8204 3.0808", "W 1.5765 0.9102 9.2423", "S 0.0000 1.8204 7.6779", "S 1.5765 0.9102 4.6451", "S 1.5765 0.9102 1.5164", "S 0.0000 1.8204 10.8066"], "static_permittivity_in_r2SCAN_xx_yy_zz": [13.4, 13.4, 5.8], "supercells": {"small": {"atoms": 72, "nearest_image_Å": 10.9}, "main": {"atoms": 120, "nearest_image_Å": 12.6, "matrix": [[0, -4, 0], [1, 0, 1], [-5, -3, 0]], "k_point": [0.23, 0.27, 0.25]}, "large": {"atoms": 240, "nearest_image_Å": 17.6}}}, "run_times": ["search of many r²SCAN relaxations, four at a time, in the small cell, 12 runs (71 to 72 atoms): 695 to 1,969 s each on 16 vCPUs (AMD EPYC).", "r²SCAN relaxation, in the main cell, 36 runs: 48 to 334 s each on 8 vCPUs (AMD EPYC, Intel Xeon).", "HSE06 band edges, in the primitive cell (6 atoms): 13 s on 32 vCPUs (AMD EPYC).", "r²SCAN band edges, in the primitive cell, 2 runs (6 atoms): 6 to 11 s each on 32 vCPUs (AMD EPYC).", "HSE06 relaxation, in the main cell, 17 runs: 6 to 22 s each on one H100.", "r²SCAN relaxation, in the large cell, 4 runs: 4 to 9 s each on one H100."]}